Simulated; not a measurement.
{"property": "hyperfine couplings of a paramagnetic defect, as ESR and ENDOR would see them", "host": "wurtzite GaN", "formula": "GaN", "defect": "Rh on a site of Ga", "symbol": "Rh_Ga", "charge": -1, "spin_S": "3/2", "method": "Every coupling is calculated by DFT, and not measured, in the plane-wave PAW program VASP 6.6.1 (a patched build), with the tensors as in Szász, Hornos, Marsman and Gali (Phys. Rev. B 88, 075202). Each is under its method's name: the screened hybrid HSE06; DD-PBE0, an unscreened hybrid with a share of 1/ε∞ = 0.184 of exact exchange (with ε∞ from r²SCAN in our DFT code); the meta-GGA r²SCAN; or the GGA PBEsol. With less exact exchange a trapped carrier tends to spread further. The cell has 156 sites, on r²SCAN's lattice from our DFT code, with one mean-value k-point, a cutoff of 405 eV and the PAW files Ga_d_GW, N and Rh_sv_GW. The starting structure and the spin came from an earlier search over sites, shapes and spins, in r²SCAN and HSE06 in our DFT code. HSE06 relaxed it at that spin, aiming at forces under 0.05 eV/Å. Each method was then made self-consistent at that one structure and spin, from HSE06's orbitals. To show the one k-point's error, which is probably smaller in the hybrids, PBEsol was also run on a 2×2×2 Monkhorst–Pack mesh. The contact term includes VASP's perturbative term for the core's polarisation at N and Rh, which VASP finds with a GGA's potential in every method. It leaves out the frozen core's polarisation at Ga. No zero-field splitting is given, since this method can't give one for spins on heavier atoms or on separate anions. The calculation is scalar-relativistic, with no spin–orbit coupling, and so has no g shift and no orbital term. It has no vibrations either. Nuclear spins, moments and abundances are from EasySpin's table, after Stone (IAEA INDC(NDS)-0658 and 0650).", "lab_check": "For transition-metal guests' own nuclei, the method missed its check against 28 measured couplings: HSE06's median error in a coupling's size was 39%, with 8 within 30%. DD-PBE0's was 39%, r²SCAN's 51% and PBEsol's 48%. Even the 16 d³ and d⁵ ions of V to Fe, which have little orbital moment, were all too small in size in HSE06, by 30 to 57%. The 5 d⁷ and d⁸ ions of Co, Ni and Cu, whose orbital term is left out, were all too large, by 15 to 216%. For nuclei other than transition-metal guests' own, the method passed its check against 73 measured couplings of 45 centres: HSE06's median error in a coupling's size was 7%, with 65 within 30%. DD-PBE0's was 7%, r²SCAN's 10% and PBEsol's 19%. HSE06's median error in 16 measured quadrupole couplings' sizes was 8%, and 58 of 71 centres had the point group of their source's model. Signs weren't checked, and many of the measured values were read from abstracts or from others' tables. Another 8 measured centres have no finished calculation.", "known_error": "In tests in HSE06 on a few centres, the largest coupling of the atom with the most spin changed by up to 7% in a cell twice as large (5 centres, in SiC, AlN, Si₃N₄ and HfO₂), by up to 3% with a higher cutoff and finer grids (9 centres), and by under 1% when relaxed further (10). In the first two of those tests, weaker couplings changed by up to 11% and 6%. All of those were at the Γ point. For five more centres in smaller cells of InGaZnO₄, In₂O₃ and ZnO, three of them at a mean-value point, the higher cutoff and finer grids changed none by over 4%. In narrower gaps the spin reaches further, and the errors are larger: for Se⁺ in Si, in PBEsol, 512 sites on a mesh changed the nearest Si's coupling by about 20%, and a weaker one by over a factor of two. Each PAW file was tested on a few small radicals or free ions, against all-electron X2C in PySCF in the same functional, with the coupling's operator by our own code. Each isotope below has VASP's error in a for the worst test with s-like spin, and for the worst with pure p or d spin, whose a comes from polarisation alone, where there was such a test. Those errors are percentages of the all-electron HSE06 value, and a positive one lies on the side away from zero. With p or d spin, much of r²SCAN's and PBEsol's difference from HSE06 in a is this error in the core's treatment, so b and the atoms' spins compare the functionals more fairly. The field gradients weren't tested in that way. Quadrupole couplings of B, Zn, Ga, Ge and In may be somewhat off. Searching 47 defects again, with three times the random moves, found a state that was over 0.1 eV lower at 5 of their 154 stable charges (3%), all in oxides.", "definitions": "Couplings are for H = S·A·I, with the state's whole spin S, and include the sign of the isotope's magnetic moment. The isotropic part a is the contact term. The axial part b is half of the dipolar principal value of largest size, so an axial tensor has a + 2b along its axis and a − b across it. At g = 2, 28.0 MHz splits a line by 1 mT. Vzz is the electric field gradient's principal value of largest size, and η is |Vxx − Vyy|/|Vzz|. In the methods other than HSE06, b and Vzz are from the principal values whose axes lie nearest to HSE06's. An atom's spin is the net spin, in electrons, of all the space that is nearer to it than to any other atom, so a vacancy's is shared among its neighbours. The parts by angular momentum are those within its PAW sphere, which misses much of a diffuse orbital and can take in some of a neighbour's. Places are in Å from the defect's middle. They and the axes are in the Cartesian frame of the primitive cell below. A small v is a vacancy.", "notes": ["Spin lies in the d shell of Rh. Except in high-spin d⁵ and octahedral d³, the missing orbital term can change its couplings by up to a factor of three, or even their sign."], "structure_in_HSE06": {"in_words": "One Rh lies on a 4-fold site of Ga, with 4 N at 2.13 Å.", "atoms_as_element_x_y_z_spin": ["Rh 0.00 0.00 0.00 2.12", "N -1.74 -1.00 -0.71 0.16", "N 0.00 2.01 -0.71 0.16", "N 1.74 -1.00 -0.71 0.16", "N 0.00 0.00 2.13 0.15"]}, "spin_on_all_atoms_by_element": {"HSE06": {"Ga": 0.12, "N": 0.76, "Rh": 2.12}, "DD-PBE0": {"Ga": 0.13, "N": 0.8, "Rh": 2.07}, "r²SCAN": {"Ga": 0.13, "N": 0.85, "Rh": 2.02}, "PBEsol": {"Ga": 0.19, "N": 0.95, "Rh": 1.86}, "PBEsol on the mesh": {"Ga": 0.19, "N": 0.95, "Rh": 1.86}}, "isotopes": {"¹⁰³Rh": {"I": "1/2", "γ/2π_MHz/T": -1.348, "natural_abundance_percent": 100.0, "tests_on_radicals": {"with pure d spin": {"all_electron_a_in_HSE06_MHz": 95.3, "VASP's_error_percent": {"HSE06": 2, "r²SCAN": 7, "PBEsol": 1}}}}, "¹⁴N": {"I": "1", "γ/2π_MHz/T": 3.078, "Q_barn": 0.02044, "natural_abundance_percent": 99.632, "tests_on_radicals": {"with s-like spin": {"all_electron_a_in_HSE06_MHz": 127, "VASP's_error_percent": {"HSE06": 2, "r²SCAN": 13, "PBEsol": 5}}, "with pure p spin": {"all_electron_a_in_HSE06_MHz": 26.2, "VASP's_error_percent": {"HSE06": 6, "r²SCAN": 67, "PBEsol": 22}}, "VASP's_error_in_b_in_HSE06_percent": 3}}, "⁶⁹Ga": {"I": "3/2", "γ/2π_MHz/T": 10.248, "Q_barn": 0.171, "natural_abundance_percent": 60.108, "tests_on_radicals": {"with s-like spin": {"all_electron_a_in_HSE06_MHz": 1783, "VASP's_error_percent": {"HSE06": -1, "r²SCAN": -3, "PBEsol": 0}}, "with pure p spin": {"all_electron_a_in_HSE06_MHz": -310, "VASP's_error_percent": {"HSE06": 22, "r²SCAN": 31, "PBEsol": 5}}, "VASP's_error_in_b_in_HSE06_percent": -2}}}, "about_the_shells": "No symmetry was imposed on the runs. The approximate point group has those of the crystal's operations that keep the nearby atoms within 0.07 Å (0.2 Å in a flexible network, if its bonds match), and the main spins and their couplings within 15%, in HSE06 or on a mesh if one was run. Spins and tensors are averaged over it, since the supercell and its k-point often have less symmetry than the defect. Where they split like nuclei by more than that, the group found is too low. A shell is the nuclei of one element that lie about as far from the defect's middle and whose principal values match within about 5% of the largest, by symmetry or by chance. Its values are their mean, and its place, neighbours and axis are those of one of them. Only the defect's own atoms, those with the most spin and the most strongly coupled are given, and none that lies nearly as close to the defect's image in the next cell. The values are for one frozen structure, whose spin can be gathered on fewer atoms than ESR finds. A real centre that hops or tunnels between like distortions shows their average, and one on another of the host's sites may differ.", "approximate_point_group": "C3v", "shells": [{"nucleus": "¹⁰³Rh", "count": 1, "role": "the defect's own and the one with the most spin in HSE06", "place_Å": "0.00 0.00 0.00", "neighbours": "4 N at 2.13 Å", "spin_on_each_atom": {"HSE06": 2.119, "DD-PBE0": 2.067, "r²SCAN": 2.018, "PBEsol": 1.859, "PBEsol on the mesh": 1.858}, "spin_in_its_sphere_in_HSE06": {"s": 0.004, "p": 0.064, "d": 1.858, "f": 0.001}, "isotropic_a_MHz": {"HSE06": 44.4, "DD-PBE0": 41.5, "r²SCAN": 51.6, "PBEsol": 23.1, "PBEsol on the mesh": 23.0}, "core's_part_of_a_in_HSE06_MHz": 12.7, "axial_b_MHz": {"HSE06": 0.12, "DD-PBE0": 0.1, "r²SCAN": 0.09, "PBEsol": 0.03, "PBEsol on the mesh": 0.06}, "principal_values_in_HSE06_MHz": [44.7, 44.3, 44.3]}, {"nucleus": "¹⁴N", "count": 4, "place_Å": "1.74 -1.00 -0.71", "from_the_nearest_atom_with_the_most_spin_Å": 2.13, "neighbours": "3 Ga at 1.90 Å and 1 Rh at 2.13 Å", "spin_on_each_atom": {"HSE06": 0.161, "DD-PBE0": 0.168, "r²SCAN": 0.178, "PBEsol": 0.191, "PBEsol on the mesh": 0.191}, "spin_in_its_sphere_in_HSE06": {"s": 0.009, "p": 0.092}, "isotropic_a_MHz": {"HSE06": 8.03, "DD-PBE0": 7.8, "r²SCAN": 9.93, "PBEsol": 6.94, "PBEsol on the mesh": 6.95}, "core's_part_of_a_in_HSE06_MHz": -2.34, "axial_b_MHz": {"HSE06": 1.71, "DD-PBE0": 1.79, "r²SCAN": 1.93, "PBEsol": 1.96, "PBEsol on the mesh": 1.95}, "principal_values_in_HSE06_MHz": [11.5, 6.42, 6.21], "axis_of_b_in_HSE06": "0.82 -0.47 -0.32", "quadrupole_coupling_eQVzz/h_MHz": {"HSE06": -0.53, "DD-PBE0": -0.48, "r²SCAN": -0.47, "PBEsol": -0.26, "PBEsol on the mesh": -0.26}, "η_in_HSE06": 0.14}, {"nucleus": "⁶⁹Ga", "count": 1, "place_Å": "0.01 0.00 -5.19", "from_the_nearest_atom_with_the_most_spin_Å": 5.19, "neighbours": "4 N at 1.95 Å", "spin_on_each_atom": {"HSE06": 0.002, "DD-PBE0": 0.003, "r²SCAN": 0.003, "PBEsol": 0.004, "PBEsol on the mesh": 0.003}, "spin_in_its_sphere_in_HSE06": {"s": 0.001, "p": 0.002}, "isotropic_a_MHz": {"HSE06": 5.1, "DD-PBE0": 5.82, "r²SCAN": 7.22, "PBEsol": 9.72, "PBEsol on the mesh": 8.2}, "axial_b_MHz": {"HSE06": 0.45, "DD-PBE0": 0.46, "r²SCAN": 0.49, "PBEsol": 0.52, "PBEsol on the mesh": 0.53}, "principal_values_in_HSE06_MHz": [5.99, 4.65, 4.65], "axis_of_b_in_HSE06": "0.00 0.00 1.00", "quadrupole_coupling_eQVzz/h_MHz": {"HSE06": -0.43, "DD-PBE0": -0.47, "r²SCAN": -0.34, "PBEsol": -0.64, "PBEsol on the mesh": -0.59}}, {"nucleus": "⁶⁹Ga", "count": 3, "place_Å": "1.60 -0.92 2.60", "from_the_nearest_atom_with_the_most_spin_Å": 3.19, "neighbours": "4 N at 1.90 to 1.97 Å", "spin_on_each_atom": {"HSE06": 0.006, "DD-PBE0": 0.007, "r²SCAN": 0.006, "PBEsol": 0.009, "PBEsol on the mesh": 0.009}, "spin_in_its_sphere_in_HSE06": {"s": 0.001, "p": 0.002, "d": 0.003}, "isotropic_a_MHz": {"HSE06": 3.53, "DD-PBE0": 4.34, "r²SCAN": 4.25, "PBEsol": 7.19, "PBEsol on the mesh": 6.98}, "axial_b_MHz": {"HSE06": -0.67, "DD-PBE0": -0.71, "r²SCAN": -0.7, "PBEsol": -0.84, "PBEsol on the mesh": -0.84}, "principal_values_in_HSE06_MHz": [4.7, 3.7, 2.18], "axis_of_b_in_HSE06": "0.50 0.87 0.00", "quadrupole_coupling_eQVzz/h_MHz": {"HSE06": -13.6, "DD-PBE0": -13.4, "r²SCAN": -13.1, "PBEsol": -12.5, "PBEsol on the mesh": -12.5}, "η_in_HSE06": 0.26}, {"nucleus": "⁶⁹Ga", "count": 6, "place_Å": "6.38 0.00 -0.01", "from_the_nearest_atom_with_the_most_spin_Å": 6.38, "neighbours": "4 N at 1.93 to 1.95 Å", "spin_on_each_atom": {"HSE06": 0.001, "DD-PBE0": 0.001, "r²SCAN": 0.001, "PBEsol": 0.002, "PBEsol on the mesh": 0.002}, "isotropic_a_MHz": {"HSE06": 2.06, "DD-PBE0": 2.38, "r²SCAN": 3.13, "PBEsol": 4.03, "PBEsol on the mesh": 3.69}, "axial_b_MHz": {"HSE06": 0.15, "DD-PBE0": 0.16, "r²SCAN": 0.18, "PBEsol": 0.21, "PBEsol on the mesh": 0.21}, "principal_values_in_HSE06_MHz": [2.36, 1.93, 1.88], "axis_of_b_in_HSE06": "0.85 0.43 0.30", "quadrupole_coupling_eQVzz/h_MHz": {"HSE06": -3.9, "DD-PBE0": -3.86, "r²SCAN": -3.81, "PBEsol": -3.65, "PBEsol on the mesh": -3.67}, "η_in_HSE06": 0.99}, {"nucleus": "¹⁴N", "count": 1, "place_Å": "0.00 0.00 -3.24", "from_the_nearest_atom_with_the_most_spin_Å": 3.24, "neighbours": "4 Ga at 1.95 to 1.96 Å", "spin_on_each_atom": {"HSE06": 0.015, "DD-PBE0": 0.015, "r²SCAN": 0.015, "PBEsol": 0.018, "PBEsol on the mesh": 0.018}, "spin_in_its_sphere_in_HSE06": {"s": 0.002, "p": 0.006}, "isotropic_a_MHz": {"HSE06": 1.78, "DD-PBE0": 1.93, "r²SCAN": 2.12, "PBEsol": 2.68, "PBEsol on the mesh": 2.44}, "core's_part_of_a_in_HSE06_MHz": -0.11, "axial_b_MHz": {"HSE06": 0.22, "DD-PBE0": 0.21, "r²SCAN": 0.22, "PBEsol": 0.19, "PBEsol on the mesh": 0.2}, "principal_values_in_HSE06_MHz": [2.21, 1.56, 1.56], "axis_of_b_in_HSE06": "0.00 0.00 1.00", "quadrupole_coupling_eQVzz/h_MHz": {"HSE06": 0.03, "DD-PBE0": 0.02, "r²SCAN": 0.02, "PBEsol": 0.0, "PBEsol on the mesh": 0.01}}, {"nucleus": "⁶⁹Ga", "count": 3, "place_Å": "1.61 -0.93 -2.61", "from_the_nearest_atom_with_the_most_spin_Å": 3.2, "neighbours": "4 N at 1.90 to 1.96 Å", "spin_on_each_atom": {"HSE06": 0.006, "DD-PBE0": 0.007, "r²SCAN": 0.007, "PBEsol": 0.01, "PBEsol on the mesh": 0.01}, "spin_in_its_sphere_in_HSE06": {"d": 0.004}, "isotropic_a_MHz": {"HSE06": -1.0, "DD-PBE0": -0.45, "r²SCAN": -1.97, "PBEsol": 0.89, "PBEsol on the mesh": 1.66}, "axial_b_MHz": {"HSE06": -0.57, "DD-PBE0": -0.6, "r²SCAN": -0.59, "PBEsol": -0.72, "PBEsol on the mesh": -0.71}, "principal_values_in_HSE06_MHz": [-2.14, -0.69, -0.18], "axis_of_b_in_HSE06": "0.50 0.87 0.00", "quadrupole_coupling_eQVzz/h_MHz": {"HSE06": -11.2, "DD-PBE0": -11.1, "r²SCAN": -10.8, "PBEsol": -10.5, "PBEsol on the mesh": -10.4}, "η_in_HSE06": 0.15}, {"nucleus": "⁶⁹Ga", "count": 1, "place_Å": "0.00 0.00 5.16", "from_the_nearest_atom_with_the_most_spin_Å": 5.16, "neighbours": "4 N at 1.95 to 1.97 Å", "spin_on_each_atom": {"HSE06": 0.002, "DD-PBE0": 0.002, "r²SCAN": 0.001, "PBEsol": 0.002, "PBEsol on the mesh": 0.002}, "isotropic_a_MHz": {"HSE06": -1.88, "DD-PBE0": -1.88, "r²SCAN": -1.83, "PBEsol": -1.68, "PBEsol on the mesh": -1.57}, "axial_b_MHz": {"HSE06": 0.19, "DD-PBE0": 0.2, "r²SCAN": 0.2, "PBEsol": 0.23, "PBEsol on the mesh": 0.22}, "principal_values_in_HSE06_MHz": [-2.07, -2.07, -1.49], "axis_of_b_in_HSE06": "0.00 0.00 1.00", "quadrupole_coupling_eQVzz/h_MHz": {"HSE06": 7.06, "DD-PBE0": 6.96, "r²SCAN": 6.91, "PBEsol": 6.45, "PBEsol on the mesh": 6.5}, "η_in_HSE06": 0.0}], "agreement_between_methods": {"about": "Each is against HSE06. The overlap is 1 − Σ|s − s′|/Σ(|s| + |s′|) over all atoms, and is 1 where their spins are the same. The counts and the mean are over the shells above that have a principal value of 5 MHz or more in HSE06, and the mean is of the changes' sizes, in the principal value whose axis lies nearest to that of HSE06's largest.", "DD-PBE0": {"overlap_of_the_atoms'_spins": 0.98, "shells_with_the_same_sign_of_a": "3 of 3", "same_strongest_shell": true, "mean_change_in_the_largest_principal_value_percent": 7}, "r²SCAN": {"overlap_of_the_atoms'_spins": 0.97, "shells_with_the_same_sign_of_a": "3 of 3", "same_strongest_shell": true, "mean_change_in_the_largest_principal_value_percent": 24}, "PBEsol": {"overlap_of_the_atoms'_spins": 0.91, "shells_with_the_same_sign_of_a": "3 of 3", "same_strongest_shell": true, "mean_change_in_the_largest_principal_value_percent": 44}}, "host_crystal": {"space_group": "P6_3mc", "primitive_cell_Å": ["3.1839 0.0000 0.0000", "-1.5920 2.7574 0.0000", "0.0000 0.0000 5.1846"], "supercell_matrix": [[3, -1, 1], [-2, -3, 2], [1, -2, -2]], "nearest_image_Å": 12.6}, "run_times": ["a rough start in PBEsol or PBEsol+U, an HSE06 relaxation, and the couplings in HSE06 and then in the three other methods, and in PBEsol on a mesh, in VASP (156 atoms): 18,848 s on 32 vCPUs (Intel Xeon)."]}